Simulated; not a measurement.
{"film": "amorphous Si₂N₂O", "guest": "Al", "charge": "0", "method": "Plane-wave PAW DFT in our DFT code, at Γ, in fixed periodic cells with one added atom of the guest. Many starts were proposed by a learned potential, and r²SCAN found every structure here, with a cutoff of 330 eV, coarse grids and a held total spin. Energies are single points at those structures, with a free spin and the program's search for lower electronic states, in r²SCAN, r²SCAN+rVV10 and PBEsol at 570 eV, and in HSE06 and DD-PBE0 at 510 eV. (The cutoffs are smooth, and the program's warnings quote their upper ends, 10% higher.) Another method may prefer another site, spin or path than r²SCAN's. DD-PBE0 is PBE0 with 1/ε∞ of exact exchange, here 0.3. A full shell with a wide gap was tested for a magnetic state only in r²SCAN. There is no spin–orbit coupling, and no thermal or zero-point term. A cell's highest filled and lowest empty Kohn–Sham levels are given where they lie at the guest, shifted for its images, which can put them outside the gap.", "cells": "The film is modelled by 6 periodic cells, with no surface, which were chosen from 32 for a low energy, a wide gap and few dangling bonds. First the learned potential PET-MAD-S 1.6 quenched 1 from the melt at a median rate of about 60 K/ps, with springs to keep hot anions from pairing; learned NEP potentials quenched 5 from the melt at a median rate of about 4 K/ps and a chosen density, with springs against gas molecules, and the learned PET-MAD-S 1.6 annealed those. r²SCAN, in an earlier build of our DFT code, then aged each by keeping whichever of over 100 local disturbances lowered it, and r²SCAN+rVV10 relaxed it to zero stress. This record uses 3 of them.", "check_against_measurements": "This film and charge haven't been checked. In the method's main check, which it missed, singly charged ions' barriers in SiO₂ and As₂Se₃ were about a quarter too low. Six looser comparisons were from 56% too low to 31% too high, and four disputed or doubtful measurements were missed by factors of 2 to 9.", "known_errors": "Cells' barriers scatter by a median 21% of their mean. A missed chain leaves a barrier too high, and a missed site too low. Searched twice as hard from another seed, 11 barriers under 2.8 eV moved by a mean of 7% (37% at worst). Higher ones are usually too high: 11 moved by a mean of 12% (39% at worst), mostly downwards. The RPA, at r²SCAN's structures, differed from 113 full shells' barriers by a mean of 4%, and VASP's r²SCAN from 14 barriers by 1%. In cells four times as large, 9 barriers at charge +1 moved by a mean of 1.4%, and 3 other saddles weren't found again. Real films have rarer and deeper traps, and other defects, than a few small cells do.", "film_alone": {"atoms_in_a_cell": {"N": 44, "O": 22, "Si": 44}, "density_g_per_cm3": 2.84, "r²SCAN_permittivity_at_Γ_as_a_median_of_three_cells": {"static": 6.3, "optical": 3.3}, "gap_at_Γ_eV": {"r²SCAN": 3.74, "r²SCAN+rVV10": 3.68, "PBEsol": 3.19, "HSE06": 4.68, "DD-PBE0": 5.89}, "flaws_summed_over_these_cells": {"O with 3 bonds": 1, "Si with 5 bonds": 1, "N with 4 bonds": 1, "N with 2 bonds": 1}}, "definitions": "A cell's barrier is the highest top on the lowest chain of hops found that takes the guest from its lowest site to a site at least 10 Å away, and counts from the lowest site. The search, in r²SCAN, pulled the guest from the low sites in many directions, ran elastic bands between some of them, converged the saddles that mattered, and relaxed to both sides of each. The other methods were run only at the first site and r²SCAN's one or two highest tops, so they can miss their own highest. It's that atom's own barrier, with no field and no other defect. The charge is the whole cell's, and the barrier has no correction for its images. The film's strain energy is that of its atoms as they stand, with the guest taken away, over the untouched film. Its lasting change compares the last site with the first, each emptied and relaxed. Two of the film's atoms count as bonded up to 0.33 Å over their covalent radii's sum, unless both are Si, Ge, B or P and they share two or more N, O or C neighbours. A bond is listed as broken or made only if their distance also changes by over 0.5 Å, and a metal's contacts with metals, Si or Ge aren't listed.", "methods_spread_percent_of_r²SCAN's": 10, "methods_agree_on_the_cells'_order": true, "by_cell": {"cell 1": {"search": "11 paths that a learned potential proposed, 1047 pulls (289 of them drawing together atoms of the film that had lost a bond) and 40 bands met 275 sites and 77 converged saddles, in 36,559 force calls, of which the last 4,210 gained little or nothing.", "r²SCAN": {"lowest_site": {"film's_bonds_changed": {"broken": {"Si–N": 2, "Si–O": 1}, "made": {"Si–N": 1}}, "neighbours_Å": "O 1.72, O 1.78, N 1.91, N 1.94", "guest's_Bader_charge_e": 2.56, "cell's_moment_μB": 1.0, "guest's_Hirshfeld_moment_μB": 0.02, "film's_strain_energy_eV": 9.41, "atoms_within_3.6_Å_of_the_guest_xyz": "O 1.05 1.26 0.49; O 0.29 -1.29 1.19; N -0.72 -1.14 -1.36; N -1.83 0.62 0.17; Si -2.16 -0.17 -1.43; Si -0.81 -2.65 1.17; Si 0.82 2.57 1.42; O 1.85 -1.04 -2.22; Si -1.89 2.45 0.12; Si 0.37 -1.61 -2.64; Si -3.10 -0.48 0.81; N -1.65 0.84 -2.68; Si 1.03 -1.72 2.68; O -0.55 2.44 2.32; N -2.40 -1.95 1.48"}, "highest_top": {"distance_from_the_lowest_site_Å": 6.6, "film's_bonds_changed_since_then": {"broken": {"Si–N": 4}, "made": {"Si–N": 2, "Si–O": 1, "Si–Si": 1}}, "neighbours_Å": "N 1.84, N 2.07, N 2.10, N 2.25, Si 2.27", "cell's_moment_μB": 1.0, "guest's_Hirshfeld_moment_μB": 0.17, "highest_filled_level": {"over_the_film's_valence_edge_eV": 0.98, "share_on_the_guest": 0.13}, "lowest_empty_level": {"over_the_film's_valence_edge_eV": 2.92, "share_on_the_guest": 0.15}, "film's_strain_energy_eV": 8.81, "atoms_within_3.6_Å_of_the_guest_xyz": "N -1.27 -1.23 0.51; N 2.06 -0.18 -0.13; N -1.70 0.97 -0.77; N 0.80 1.14 -1.77; Si 0.55 -0.54 -2.13; Si -2.51 -0.13 0.24; O 0.60 -1.05 2.29; Si 2.17 1.49 -0.70; Si -0.90 -1.77 2.05; O 2.25 2.20 0.80; N -2.65 0.67 1.78; O -0.63 -1.12 -3.09; Si -1.86 2.66 -1.05"}, "hops": [{"top_eV": 2.39, "neighbours_at_the_top_Å": "O 1.73, N 1.92, Si 2.41", "next_site_eV": 0.64, "neighbours_there_Å": "O 1.74, O 1.95, Si 2.46", "guest_moves_Å": 2.0, "film's_largest_move_Å": 0.9, "lesser_sites_passed": 6}, {"top_eV": 2.86, "neighbours_at_the_top_Å": "O 1.84", "next_site_eV": 1.26, "neighbours_there_Å": "O 1.75, O 2.01, Si 2.47", "guest_moves_Å": 0.5, "film's_largest_move_Å": 2.2, "lesser_sites_passed": 1}, {"top_eV": 2.77, "neighbours_at_the_top_Å": "O 1.93, N 2.14, O 2.38", "next_site_eV": 1.23, "neighbours_there_Å": "O 1.76, N 1.86", "guest_moves_Å": 4.8, "film's_largest_move_Å": 1.5, "lesser_sites_passed": 5}, {"top_eV": 2.42, "top_is": "the highest point of a pull or a band, as no saddle converged", "neighbours_at_the_top_Å": "O 1.70, N 1.80, O 1.88", "next_site_eV": 0.78, "neighbours_there_Å": "O 1.72, N 1.81, N 1.93, N 2.03, Si 2.36", "guest_moves_Å": 2.0, "film's_largest_move_Å": 0.8}, {"top_eV": 3.35, "neighbours_at_the_top_Å": "N 1.84, N 2.07, N 2.10, N 2.25, Si 2.27", "next_site_eV": 1.54, "neighbours_there_Å": "N 1.93, N 1.99, O 2.05, Si 2.32", "guest_moves_Å": 2.2, "film's_largest_move_Å": 2.0}, {"top_eV": 2.92, "neighbours_at_the_top_Å": "O 2.04, O 2.44", "next_site_eV": 2.02, "neighbours_there_Å": "O 1.97", "guest_moves_Å": 4.9, "film's_largest_move_Å": 0.5, "lesser_sites_passed": 2}], "film's_bonds_changed_at_the_end": {"broken": {"Si–N": 1}, "made": {"Si–N": 2, "Si–O": 1}}, "lasting_change_in_the_film_eV": -2.29}}, "cell 2": {"search": "9 paths that a learned potential proposed, 704 pulls (113 of them drawing together atoms of the film that had lost a bond) and 19 bands met 186 sites and 49 converged saddles, in 24,830 force calls, of which the last 7,237 gained little or nothing.", "r²SCAN": {"lowest_site": {"film's_bonds_changed": {"broken": {"Si–N": 2, "Si–O": 3}, "made": {"Si–N": 1, "Si–Si": 1}}, "neighbours_Å": "O 1.68, O 1.71, N 1.78", "cell's_moment_μB": 1.0, "film's_strain_energy_eV": 8.37, "atoms_within_3.6_Å_of_the_guest_xyz": "O -0.37 -0.27 1.62; O -0.70 0.24 -1.54; N 1.76 0.15 -0.15; Si 0.21 -0.04 -2.86; Si 2.40 1.05 -1.40; O 0.88 -1.48 -2.46; Si -0.60 -1.65 2.45; N 0.62 -2.97 -0.05; Si 2.92 -0.41 0.98; N -1.66 -2.60 1.35; N -3.03 1.39 -0.90; Si 1.37 -2.75 -1.60; N 1.54 1.02 -2.95; O 2.59 0.39 2.34; N -3.02 -0.09 1.94"}, "highest_top": {"distance_from_the_lowest_site_Å": 4.3, "film's_bonds_changed_since_then": {"broken": {"Si–N": 2, "Si–Si": 1}, "made": {"Si–N": 2, "Si–O": 3}}, "neighbours_Å": "N 1.94, N 2.01, N 2.48", "guest's_Bader_charge_e": 1.5, "cell's_moment_μB": 1.0, "guest's_Hirshfeld_moment_μB": 0.16, "film's_strain_energy_eV": 4.42, "atoms_within_3.6_Å_of_the_guest_xyz": "N -1.31 -1.20 -0.80; N -0.60 -0.29 1.89; N 2.13 -1.22 0.36; N -2.42 1.08 0.05; Si -1.74 1.11 1.65; Si -1.45 2.55 -0.46; Si 2.91 0.03 -0.61; Si -2.85 -0.34 -0.78; O 2.20 -0.01 -2.02; O 2.64 1.44 0.10; Si -1.40 -2.20 1.52; Si -0.68 -2.02 -2.17; Si 1.38 -2.86 0.01; N 0.20 -2.97 1.24; N -1.23 2.74 1.30; O 0.19 -1.08 -3.23; N 0.60 -3.00 -1.54; Si 0.38 -0.49 3.37"}, "hops": [{"top_eV": 1.18, "neighbours_at_the_top_Å": "O 1.69, O 1.74, N 1.78", "next_site_eV": 0.35, "neighbours_there_Å": "O 1.69, O 1.74, N 1.77", "guest_moves_Å": 0.3, "film's_largest_move_Å": 1.0, "lesser_sites_passed": 1}, {"top_eV": 4.47, "neighbours_at_the_top_Å": "O 1.79", "next_site_eV": 3.61, "neighbours_there_Å": "O 1.81, O 2.08", "guest_moves_Å": 1.0, "film's_largest_move_Å": 1.1, "lesser_sites_passed": 1}, {"top_eV": 4.31, "top_is": "the highest point of a pull or a band, as no saddle converged", "neighbours_at_the_top_Å": "O 1.85, O 2.25", "next_site_eV": 3.61, "neighbours_there_Å": "O 1.90, O 2.01", "guest_moves_Å": 0.1, "film's_largest_move_Å": 0.4, "lesser_sites_passed": 1}, {"top_eV": 4.87, "neighbours_at_the_top_Å": "N 1.94, N 2.01, N 2.48", "next_site_eV": 2.82, "neighbours_there_Å": "N 1.83, N 1.83, N 1.83, Si 2.40", "guest_moves_Å": 5.5, "film's_largest_move_Å": 1.6, "lesser_sites_passed": 3}, {"top_eV": 4.76, "neighbours_at_the_top_Å": "O 2.10, Si 2.80", "next_site_eV": 3.07, "neighbours_there_Å": "N 1.88, O 2.07, Si 2.32", "guest_moves_Å": 2.6, "film's_largest_move_Å": 2.1, "lesser_sites_passed": 6}, {"top_eV": 4.73, "neighbours_at_the_top_Å": "O 1.95", "next_site_eV": 3.61, "neighbours_there_Å": "O 1.90, O 2.01", "guest_moves_Å": 5.9, "film's_largest_move_Å": 0.6, "lesser_sites_passed": 1}], "film's_bonds_changed_at_the_end": {"broken": {"Si–N": 1, "Si–Si": 1}, "made": {"Si–N": 2, "Si–O": 3}}, "lasting_change_in_the_film_eV": 0.26}}, "cell 3": {"search": "26 paths that a learned potential proposed, 1222 pulls (386 of them drawing together atoms of the film that had lost a bond) and 24 bands met 445 sites and 122 converged saddles, in 43,170 force calls, of which the last 7,393 gained little or nothing. It had gone on from a lower site that was found after it first ended.", "r²SCAN": {"lowest_site": {"film's_bonds_changed": {"broken": {"Si–N": 6, "Si–O": 3}, "made": {"Si–N": 5, "Si–O": 1, "Si–Si": 2}}, "neighbours_Å": "O 1.69, O 1.74, N 1.81, N 2.01", "guest's_Bader_charge_e": 2.55, "cell's_moment_μB": 1.0, "guest's_Hirshfeld_moment_μB": 0.01, "film's_strain_energy_eV": 7.48, "atoms_within_3.6_Å_of_the_guest_xyz": "O 1.44 -0.53 -0.72; O -0.36 1.65 -0.39; N 0.15 -0.36 1.76; N -1.69 -0.90 -0.60; N -2.10 1.01 1.45; Si 0.67 -1.95 1.95; Si -1.17 2.47 0.83; Si -2.86 0.32 0.10; Si -1.17 0.17 2.68; Si 2.70 -1.18 -0.02; Si -1.66 -2.62 -0.07; Si -1.92 -0.71 -2.40; N -0.46 -2.96 1.11; N -1.19 0.71 -3.09; N 2.26 -2.11 1.37; N -3.05 1.34 -1.32"}, "highest_top": {"distance_from_the_lowest_site_Å": 5.5, "film's_bonds_changed_since_then": {"broken": {"Si–N": 3, "Si–O": 1, "Si–Si": 1}, "made": {"Si–N": 2, "Si–O": 3}}, "neighbours_Å": "O 1.93, N 1.99, N 2.03, N 2.35", "guest's_Bader_charge_e": 1.82, "cell's_moment_μB": 1.0, "guest's_Hirshfeld_moment_μB": 0.52, "highest_filled_level": {"over_the_film's_valence_edge_eV": 0.79, "share_on_the_guest": 0.53}, "lowest_empty_level": {"over_the_film's_valence_edge_eV": 2.05, "share_on_the_guest": 0.04}, "film's_strain_energy_eV": 5.44, "atoms_within_3.6_Å_of_the_guest_xyz": "O 0.72 -1.78 -0.20; N 0.59 0.53 -1.82; N 0.14 -0.37 1.99; N 2.32 0.18 0.31; Si 1.32 -1.65 1.41; Si 2.36 0.57 -1.35; N -1.33 2.14 1.73; Si -0.48 1.07 2.90; Si 0.10 2.26 -2.18; O -0.32 -2.07 -2.36; Si 0.03 -0.64 -3.14; Si 0.52 -3.00 -1.33; Si -0.75 -1.72 2.84; N 0.45 3.35 -0.84; N 0.22 -2.87 2.03"}, "hops": [{"top_eV": 1.83, "top_is": "the highest point of a pull or a band, as no saddle converged", "neighbours_at_the_top_Å": "O 1.69, N 1.74, O 1.81", "next_site_eV": 0.32, "neighbours_there_Å": "O 1.73, N 1.83, O 1.91", "guest_moves_Å": 1.6, "film's_largest_move_Å": 0.7}, {"top_eV": 1.21, "top_is": "the highest point of a pull or a band, as no saddle converged", "neighbours_at_the_top_Å": "O 1.66, N 1.79, O 1.81, N 2.25", "next_site_eV": 0.1, "neighbours_there_Å": "O 1.70, N 1.81, O 1.91, N 2.05", "guest_moves_Å": 1.5, "film's_largest_move_Å": 0.5}, {"top_eV": 3.53, "neighbours_at_the_top_Å": "O 1.68, N 2.06, N 2.14, N 2.15, Si 2.37, Si 2.40", "next_site_eV": 2.48, "neighbours_there_Å": "O 1.67, O 1.85, Si 2.33", "guest_moves_Å": 2.4, "film's_largest_move_Å": 1.5, "lesser_sites_passed": 3}, {"top_eV": 4.48, "neighbours_at_the_top_Å": "O 1.67, O 1.87, Si 2.34", "next_site_eV": 2.66, "neighbours_there_Å": "O 1.69, O 1.93, O 1.96, Si 2.35", "guest_moves_Å": 0.3, "film's_largest_move_Å": 1.2, "lesser_sites_passed": 1}, {"top_eV": 4.79, "neighbours_at_the_top_Å": "N 1.76, N 1.77, O 2.23, Si 2.66", "next_site_eV": 3.53, "neighbours_there_Å": "N 1.83, O 1.84, N 1.85, N 2.02", "guest_moves_Å": 3.5, "film's_largest_move_Å": 1.1, "lesser_sites_passed": 2}, {"top_eV": 5.03, "neighbours_at_the_top_Å": "O 1.93, N 1.99, N 2.03, N 2.35", "next_site_eV": 1.28, "neighbours_there_Å": "N 1.80, N 1.83, O 1.94, Si 2.32", "guest_moves_Å": 5.3, "film's_largest_move_Å": 1.4, "lesser_sites_passed": 4}], "film's_bonds_changed_at_the_end": {"broken": {"Si–N": 3, "Si–Si": 1}, "made": {"Si–N": 2, "Si–O": 3}}, "lasting_change_in_the_film_eV": -2.85}}}, "doubts": ["Some of these results are doubtful; see the notes after them."], "notes_on_the_results": {"doubts": ["At the lowest site in cell 2, in r²SCAN, r²SCAN+rVV10, PBEsol, HSE06 and DD-PBE0, much of the spin lies in the film, away from the guest.", "At the lowest site in cell 2, the guest binds to or undoes a flaw of the cell's own (O with 3 bonds, Si with 5 bonds), which may hold some of the charge, and may be rarer in a real film.", "At the lowest site in cell 3, in r²SCAN, r²SCAN+rVV10, PBEsol, HSE06 and DD-PBE0, much of the spin lies in the film, away from the guest.", "At the lowest site in cell 3, the guest binds to or undoes a flaw of the cell's own (N with 2 bonds, N with 4 bonds), which may hold some of the charge, and may be rarer in a real film."]}, "run_times": ["further relaxations at one charge, in r²SCAN at the searches' cutoff, in our DFT code, 3 runs (111 atoms): 98 to 103 s each on one H200.", "a stretch of the search for hops, in r²SCAN at the searches' cutoff, in our DFT code, 9 runs (111 atoms): 645 to 3,471 s each on one H200.", "searches for saddles and their ends with a learned potential, and not DFT, 8 runs (111 atoms): 246 to 812 s each on one shared H100.", "saddles from proposed paths, in r²SCAN at the searches' cutoff, in our DFT code, 3 runs (111 atoms): 375 to 425 s each on one H200.", "bands that could complete a lower chain, in r²SCAN at the searches' cutoff, in our DFT code, 2 runs (111 atoms): 35 to 42 s each on one H100.", "a stretch of the search for hops, in r²SCAN at the searches' cutoff, in our DFT code, 3 runs (111 atoms): 507 to 1,461 s each on one H100.", "single points in r²SCAN, with the search for lower states, in our DFT code, 13 runs (110 to 111 atoms): 43 to 945 s each on 8 vCPUs (AMD EPYC, AMD EPYC 9755, Intel Xeon, Intel Xeon 6975P-C).", "single points in r²SCAN, then r²SCAN+rVV10, then PBEsol, with the search for lower states, in our DFT code, 7 runs (111 atoms): 187 to 494 s each on 8 vCPUs (AMD EPYC, AMD EPYC 9755, Intel Xeon, Intel Xeon 6975P-C).", "single points in HSE06, then DD-PBE0, with the search for lower states, in our DFT code, 4 runs (111 atoms): 22 to 43 s each on one H200.", "single points in HSE06, then DD-PBE0, with the search for lower states, in our DFT code, 3 runs (111 atoms): 36 to 39 s each on one H100.", "relaxations of the film with the guest taken out, in r²SCAN at the searches' cutoff, in our DFT code, 4 runs (110 atoms): 200 to 370 s each on 4 vCPUs (AMD EPYC, AMD EPYC 9755).", "saddles from proposed paths, in r²SCAN at the searches' cutoff, in our DFT code (111 atoms): 489 s on one H100."]}